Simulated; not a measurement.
{"formula": "AcPuO5", "space_group": "Immm", "property": "relaxed structure and formation energy", "method": {"name": "r²SCAN+U (U = 1 eV on Pu)", "program": "dft", "known_error": "On 18 oxides and halides of Np and Pu in our tests, each left out of the fit of its elements' energies, it missed measured formation enthalpies by 0.04 eV per atom on average, but, partly against estimated enthalpies, it put some halides 0.05 to 0.27 too low."}, "notes": ["A learned potential took the relaxation's first steps, and DFT finished it. No distortion of lower symmetry was looked for, except any that an order of spins or orbitals brings, so the crystal may be unstable against one.", "The values with spin–orbit coupling rest on a further run, with no atom moved and the spins started along c. All the others leave it out.", "The hull is built from a list of measured and predicted phases of these elements, in the same method. Most of those were relaxed by a learned potential and then loosely by DFT, which in a few left the potential's cell as it was.", "The energies of the metals with a U, and of O₂, F₂ and Cl₂, each have a shift that is fitted to measured formation enthalpies.", "The density takes Pu's mass number as 244.", "A label such as O1 counts that element's sites, in the structure's order.", "The formation energy is relative to fcc Ac, Pu's fitted energy and O₂'s fitted energy.", "The moments on plutonium are the spins alone, without the orbital moment, which opposes the spin and is usually as large or larger. The real moments on plutonium, and their order, may be quite different, or they may vanish.", "Actinium and plutonium have no stable isotopes, so this crystal is radioactive.", "Its gap is called direct or indirect in the zone of the magnetic cell, which is twice as large as the crystal's primitive cell and folds its bands.", "The formation energy isn't corrected for spin–orbit coupling.", "In our tests on NpO₂ and PuO₂, the gap in r²SCAN+U was 0.9 to 1.4 eV too narrow (against the measured gaps in McCleskey et al., J. Appl. Phys. 113, 013515, 2013).", "With spin–orbit coupling a gap in r²SCAN+U is usually too narrow, so it needn't be nearer the real one than the gap without.", "r²SCAN+U can choose the wrong magnetic order, or give one to a crystal that really has none."], "caution": "Some of these results are doubtful; see the notes after them.", "values": {"formation_energy_eV_per_atom": -2.857, "energy_above_hull_meV_per_atom": 92, "band_gap_eV": 1.78, "gap_is_direct": false, "least_direct_gap_eV": 1.89, "density_g_per_cm3": 7.32, "volume_Å3_per_atom": 17.85, "magnetic_order": "antiferromagnetic", "kind_of_order_is_decided_in_this_method": true, "net_moment_μB_per_formula_unit": 0.0, "band_gap_with_spin_orbit_eV": 1.3, "dimensions_of_bonding": 3, "is_polar": false, "nearest_neighbours_Å": {"Pu–O": 1.86, "Ac–O": 2.5}, "neighbours": {"Ac": "6 O (2 at 2.50 and 4 at 2.53 Å) [AcO₆ octahedron, angles 66 to 114°; 2 more O at 3.38 Å]", "Pu": "6 O (2 at 1.86, 2 at 2.00 and 2 at 2.12 Å) [PuO₆ octahedron, uneven bonds]", "O1": "2 Pu at 2.12 Å (180° apart)", "O2": "1 Pu at 2.00 Å and 2 Ac at 2.53 Å", "O3": "1 Pu at 1.86 Å and 1 Ac at 2.50 Å"}, "shortest_distances_of_other_pairs_Å": {"Ac–Pu": 3.99}, "lowest_mixture_of_other_formulas": [{"formula": "AcPuO4", "space_group": "C2/c", "share_of_atoms": 0.857, "formation_energy_eV_per_atom": -3.441, "structure_is_from": "our own calculations"}, {"formula": "O2", "share_of_atoms": 0.143}], "energy_above_that_mixture_meV_per_atom": 92}, "structure": {"cell": {"a": 4.235, "b": 6.769, "c": 8.72}, "sites": [["Ac", "2a", 0, 0, 0], ["Pu", "2c", 0.5, 0.5, 0], ["O", "2d", 0.5, 0, 0.5], ["O", "4h", 0, 0.2957, 0.5], ["O", "4i", 0, 0, 0.2862]], "relaxed_in": "r²SCAN+U (U = 1 eV on Pu)", "before_relaxation": {"source": "a guess, made by putting other elements into another crystal's structure, and relaxing or resizing it with learned potentials", "space_group": "Immm", "cell": {"a": 4.234, "b": 6.855, "c": 8.769}, "sites": [["Ac", "2a", 0, 0, 0], ["Pu", "2c", 0.5, 0.5, 0], ["O", "2d", 0.5, 0, 0.5], ["O", "4h", 0, 0.2937, 0.5], ["O", "4i", 0, 0, 0.2853]]}}, "notes_on_the_results": {"notes": ["Through its 6 O, Ac shares edges with 2 Ac, and corners with 6 Pu. Through its 6 O, Pu shares corners with 6 Ac and 2 Pu (Pu–O–Pu 180°).", "Learned potentials relaxed some other structures of this formula and put them higher, and DFT didn't calculate them, so one may still be lower. The nearest is in space group C2/c, and is estimated to lie about 35 meV per atom higher.", "The relaxed crystal is itself among the listed phases, one built by analogy with a form of AcNpO₅.", "Occupations of the f shells' natural orbitals, out of 1 for each spin, with U = 1 eV on Pu: Pu, majority 0.99, 0.59, 0.51, 0.38, 0.24 × 2, 0.20 and minority 0.50, 0.36, 0.26, 0.22, 0.20, 0.19, 0.00. These 5f orbitals are found without spin–orbit coupling, which would mix them, so the real states are combinations of them.", "The electrons with a U may settle in several states, and this is the lowest that a search found in this cell."]}, "run_times": {"relaxation_and_ground_state": ["The learned potential PET-OMat, first guess at the structure, which DFT may not use (7 atoms): 7 s on 4 vCPUs (Intel Xeon).", "r²SCAN+U single point, 14 runs: from 18 s (7 atoms, 80 k-points, spin-polarised, light settings) to 51 s (7 atoms, 80 k-points, spin-polarised) on 4 vCPUs (Intel Xeon), summing to 7.2 min.", "r²SCAN+U single point (14 atoms, 144 k-points, spin-polarised): 48 s on 16 vCPUs (Intel Xeon).", "r²SCAN+U search for the lowest filling of the orbitals, 2 runs (spin-polarised, light settings): 18 s (14 atoms, 12 k-points) and 74 s (7 atoms, 32 k-points) on 4 vCPUs (Intel Xeon).", "r²SCAN+U relaxation (7 atoms, 80 k-points, spin-polarised, 7 steps): 1.7 min on 4 vCPUs (Intel Xeon).", "r²SCAN+U single point with band energies, 4 runs (14 atoms, 144 k-points, spin-polarised): from 19 s (bands at 40 k-points) to 45 s (bands at 107 k-points) on 16 vCPUs (Intel Xeon), summing to 1.9 min.", "r²SCAN+U single point with band energies (14 atoms, 30 k-points, bands at 13 k-points, spin-polarised): 46 s on 4 vCPUs (Intel Xeon).", "r²SCAN+U+SOC single point with band energies, 2 runs (14 atoms, 30 k-points): 1.9 min (bands at 13 k-points) and 9.0 min (with a search for the band edges over many further k-points) on 16 vCPUs (Intel Xeon).", "Together these used 4.4 vCPU-hours."]}}